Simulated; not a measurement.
{"formula": "ScZrN2", "space_group": "P4/mmm", "property": "Bader charges", "method": {"name": "r²SCAN, with Bader's analysis of the density", "program": "our DFT code", "known_error": "In our tests on over 100 crystals, our DFT code's and VASP's mean charges of an element differed by 0.01 e in the median, and by about 0.3 e at most, in perchlorates, where our DFT code's match a calculation with all the electrons."}, "notes": ["A Bader charge is not an oxidation state: in a salt it's usually smaller, and in an alloy it also counts how the atoms share the space.", "Our own script averages the atoms' charges, and gives any maximum of the density on a bond between two like atoms of a non-metal or metalloid to those atoms.", "Electrons between the atoms, as in an electride, count as an atom's unless the density has a maximum there."], "structure": {"cell": {"a": 3.213, "c": 4.532}, "sites": [["Sc", "1a", 0, 0, 0], ["Zr", "1d", 0.5, 0.5, 0.5], ["N", "1b", 0, 0, 0.5], ["N", "1c", 0.5, 0.5, 0]], "relaxed_in": "r²SCAN", "starting_structure": "a calculated one, made by putting other elements into a structure from the Materials Project or the Crystallography Open Database and relaxing it with the learned potential PET-OMat"}, "values": {"mean_charges_e": {"Sc": 1.8, "Zr": 2.09, "N": -1.94}, "mean_basin_volumes_Å3": {"Sc": 8.8, "Zr": 11.2, "N": 13.3}}, "ground_state": {"method": "r²SCAN", "program": "our DFT code", "energy_above_hull_meV_per_atom": 0, "magnetic_order": "none"}, "run_times": {"this_property": ["Our DFT code, r²SCAN single point with Bader charges (4 atoms, 4,500 k-points): 13 s on 4 vCPUs (AMD EPYC)."]}}